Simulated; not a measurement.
{"formula": "Zr3RuO", "space_group": "Cmcm", "property": "dilute substitutional solute", "of": {"solute": "Zn"}, "method": {"name": "r²SCAN supercell, relaxed in a fixed cell and corrected for its strain", "program": "dft", "known_error": "In pure non-magnetic metals, plain r²SCAN missed 22 measured heats of solution by 0.13 eV on average and up to 0.5, 32 changes of volume by 0.6 Å³ and up to 3.8, with transition metals' the worst, and 18 bindings with a vacancy by 0.07 eV and up to 0.2, and all three heats at saturation were 0.3 to 0.7 eV too high; no compound was checked."}, "notes": ["One atom of Zn took the place of one of Ru or Zr or O in a supercell of 60 atoms that repeats every 9.9 Å, and the atoms were relaxed in the fixed cell. Each of four unlike sites was calculated.", "An element's sites are numbered in the order in which the structure lists them."], "structure": {"cell": {"a": 3.296, "b": 11.431, "c": 8.915}, "sites": [["Zr", "4c", 0, 0.0573, 0.25], ["Zr", "8f", 0, 0.3645, 0.0596], ["Ru", "4c", 0, 0.7464, 0.25], ["O", "4a", 0, 0, 0]], "relaxed_in": "r²SCAN", "starting_structure": "a calculated one from the Open Quantum Materials Database"}, "values": {"replaces": "Ru", "heat_of_solution_from_its_element_eV": -0.64, "chemical_potential_of_the_replaced_atom_for_that_heat_from_its_element_eV": -1.31, "heat_of_solution_at_saturation_eV": -0.07, "change_of_volume_Å3_per_solute_atom": 0.4}, "ground_state": {"method": "r²SCAN", "program": "dft", "energy_above_hull_meV_per_atom": 50, "magnetic_order": "none"}, "notes_on_the_results": {"notes": ["Its heat of solution on Ru is −0.64 eV, counted from hcp Zn (space group P6_3/mmc), so dissolving it gives off heat. By these energies the host lies above a mixture of other phases, and so can't grow in equilibrium. The conditions that those would set stand in for its growth, and of them the one that favours the solute most is taken, with a chemical potential, counted from the element at 0 K, of −1.31 eV for Ru, in equilibrium with solid Zr₂O from OQMD, solid ZrRu from the Materials Project and solid Zr₃O from the Materials Project. The heat would be 0.99 eV on Zr2, 1.15 eV on Zr1 and 1.81 eV on O, in the growth that favours each. So those differences needn't be site preferences. The Zn prefers the site of Ru to that of Zr2 by 1.65 eV where the host is grown poorest in Ru or O, and the site of Ru to that of Zr2 by 1.61 eV where it is poorest in Zr. At saturation the heat on Ru is −0.07 eV, with chemical potentials, counted from the elements at 0 K, of −0.58 eV for Zn and −1.31 eV for Ru, in equilibrium with solid Zr₂O from OQMD, solid ZrRu from the Materials Project and solid Zr₃ZnO from OQMD. That heat depends on how stable solid Zr₂O and solid Zr₃ZnO really are, for which only a predicted structure was used. With little or no cost even then, it may dissolve far beyond the dilute limit, or form a compound that isn't listed. The host lies 50 meV per atom above its competing phases of other formulas, and is taken as level with them for the chemical potentials, which is a convention: setting them by the host and some of those phases could move a heat by many times that much.", "With the Zn on Ru, relaxing moves the nearest atoms: 8 Zr by between 0.04 Å inwards and 0.07 Å outwards. The Zn ends 0.07 Å off the site, and as nearest neighbours has 8 Zr at 2.73 to 2.97 Å. By the cell's stress and the host's bulk modulus, each atom of Zn would swell the crystal by 0.4 Å³, or 2% of a mean atom's volume. This state has no moments, and no run started with one on the solute.", "On Zr2 the Zn would change the volume by −2.4 Å³, ends 0.50 Å off the site, and has 3 Ru at 2.61 to 2.86 Å, 2 O at 2.86 Å and 2 Zr at 2.89 Å. On Zr1 it would change the volume by −2.5 Å³, and has 2 O at 2.58 Å and 2 Ru at 2.66 Å. On O it would change the volume by +17.3 Å³, and has 6 Zr at 2.54 to 2.59 Å.", "No site between the atoms was calculated. Each cell was relaxed again after the Zn had been pushed 0.3 Å off its place, so that no symmetry could hold it. That gained no more than 0.02 eV. A lower form may still have been missed. Zero-point motion and the entropy of vibrations are left out."]}, "run_times": {"this_property": ["Choice of a supercell: 3 s on 16 vCPUs (AMD EPYC).", "r²SCAN single point (10 atoms, 864 k-points): 19 s on 4 vCPUs (AMD EPYC 9R45).", "r²SCAN single point, 10 runs: from 13 s (10 atoms, 864 k-points) to 2.1 min (60 atoms, 144 k-points) on 16 vCPUs (AMD EPYC), summing to 11 min.", "r²SCAN relaxation in a fixed cell, 12 runs (60 atoms, 16 k-points): from 26 s to 95 s (both of those: 6 steps) on 16 vCPUs (AMD EPYC), summing to 9.7 min.", "Together these used 5.6 vCPU-hours.", "Its runs, timed or not, include those on the perfect crystal, but not any shared ones behind its elements' energies and its competing phases."]}}